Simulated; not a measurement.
{"formula": "VZn2", "space_group": "Cmcm", "property": "magnetic ground state among collinear orders", "method": {"name": "r²SCAN", "program": "dft", "known_error": "On metals of V to Ni other than oxides and halides in our tests, it told rightly whether a magnet has a net moment or is an antiferromagnet in 82 of 96, made strong magnets' net moments 14% too large on average, and gave moments to 13 of 22 that have no magnetic order. Its competing phases and elements may have used any of our builds. Put on one zero, their energies agreed within 0.13 meV per atom in nine of ten, but about one magnetic run in fifty ended in another state."}, "notes": ["The moments are spins alone, and a site's is that within a sphere whose radius is about 0.4 of its atom's shortest bond.", "Plain r²SCAN's moments in the antiferromagnetic metals that we tested were about right where the measured ones are large, but 1 to 2 μB too high where those are about 2 μB or less. Plain r²SCAN also gives moments, small or large, to many metals that have no magnetic order.", "r²SCAN's large moments on V made several metals' volumes over 5% too large in our tests."], "caution": "Some of these results are doubtful; see the notes after them.", "values": {"magnetic_order": "antiferromagnetic", "kind_of_order_is_decided_in_this_method": true, "net_moment_μB_per_formula_unit": 0.0, "site_moments_μB": {"V": [1.53, -1.53]}, "list_of_orders": [{"order": "the ground state's order (spins opposed in all of the V–V pairs at 2.52 Å, all at 2.66 Å and half at 6.35 Å)", "energy_meV_per_magnetic_atom": -99}, {"order": "spins opposed in none of the V–V pairs at 2.52 Å, all at 2.66 Å and half at 6.35 Å (0.9 μB on V)", "energy_meV_per_magnetic_atom": -38}, {"order": "spins opposed in all of the V–V pairs at 2.52 Å, none at 2.66 Å and all at 6.35 Å (1.2 μB on V)", "energy_meV_per_magnetic_atom": -31}, {"order": "spins opposed in all of the V–V pairs at 2.52 Å, none at 2.66 Å and none at 6.35 Å (1.2 μB on V)", "energy_meV_per_magnetic_atom": -28}, {"order": "parallel spins (0.4 μB on V)", "energy_meV_per_magnetic_atom": 0}]}, "structure": {"cell": {"a": 2.671, "b": 14.302, "c": 4.373}, "sites": [["V", "4c", 0, 0.0461, 0.25], ["Zn", "4c", 0, 0.3831, 0.25], ["Zn", "4c", 0, 0.7165, 0.25]], "relaxed_in": "r²SCAN", "starting_structure": "a calculated one from the Open Quantum Materials Database"}, "ground_state": {"method": "r²SCAN", "program": "dft", "energy_above_hull_meV_per_atom": 43}, "notes_on_the_results": {"notes": ["By their coarse meshes of k-points, the list's energies can be several meV off.", "The crystal lies 43 meV per atom above another structure of this formula, one from Alexandria in space group I4/mmm.", "Spins are opposed in all of the V–V pairs at 2.55 Å and in all at 2.67 Å. The spins form alternating (112) layers, 1.7 Å apart.", "This is the lowest state found from 11 collinear starts. The list's distances and energies, per V, are from rougher runs with fewer k-points, on the structure relaxed from parallel spins. With the two compared states relaxed and with the full k-points, this state lies 110 meV per V below parallel spins. The list leaves out further states, from −8.7 up."]}}